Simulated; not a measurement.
{"formula": "AgIn2AsS2", "space_group": "I-4m2", "property": "point defect", "of": {"defect": "Sn on In's site"}, "method": {"name": "DD-RSH-CAM supercell at one k-point, with the atoms held where r²SCAN+rVV10 left them after a search in PBEsol, and corrected for its size", "program": "VASP 6.6.1, with our DFT code for the band gap and the permittivities, and pydefect 0.10.1 for the correction", "known_error": "Seventeen donors' levels were 0.19 eV from measured ones on average, but the six deeper than 0.1 eV were 0.4 off and the worst 1.7."}, "notes": ["Those differ slightly, which adds to the error of any difference between the runs, and can by itself fail a check.", "Charges from +1 to −1 were calculated, in a supercell of 54 atoms whose images lie 12.5 Å apart. There, at one mean-value k-point, away from Γ, VASP relaxed eleven defect structures with PBEsol, and then, with r²SCAN+rVV10, the best at each charge that the defect held. A relaxation stops, often at its first step in the second functional, once it is predicted to gain under 4 meV more in the first or 8 meV in the second, and that gain is counted. One that runs out of steps may have up to 50 meV left. The size correction (after Kumagai and Oba) uses a static permittivity of 9.9 to 12.2 by axis, from our DFT code's perturbation theory with r²SCAN. That functional gives this crystal a direct gap of only 0.28 eV, so the permittivity is a rough one, from a coarse k-mesh that avoids the points of high symmetry.", "A shallow level's depth isn't the hybrid's own, since the model takes its mass and permittivity from the study in r²SCAN.", "The remaining notes are on the crystal's structure and ground state.", "r²SCAN+rVV10 puts Cu's and Ag's filled d levels too high, so such a compound's gap is typically 0.6 to 1.1 eV too narrow, and can close."], "caution": "Some of these results are doubtful; see the notes after them.", "structure": {"cell": {"a": 4.153, "c": 17.762}, "sites": [["Ag", "2a", 0, 0, 0], ["In", "4e", 0, 0, 0.3378], ["As", "2c", 0, 0.5, 0.25], ["S", "4f", 0, 0.5, 0.5826]], "relaxed_in": "r²SCAN+rVV10", "starting_structure": "a calculated one, made by putting other elements into a structure from the Materials Project or the Crystallography Open Database and relaxing it with the learned potential PET-OMat"}, "values": {"host_band_gap_eV": 0.99, "stable_charges": [1, 0], "transition_levels": [{"charges": "+1/0", "above_valence_band_eV": 0.99, "below_conduction_band_eV": 0.0, "kind": "shallow donor"}]}, "ground_state": {"method": "r²SCAN+rVV10", "program": "our DFT code", "energy_above_hull_meV_per_atom": 54, "magnetic_order": "none"}, "notes_on_the_results": {"notes": ["VASP then ran DD-RSH-CAM on three of the defect's structures and on the perfect cell, with the atoms held. Those are the states that were stable in r²SCAN or might become so, and the hybrid hasn't tested any other charge. The valence-band top is the perfect cell's highest level, moved by r²SCAN's step from its k-point to the true top, and the gap of 1.0 eV is DD-RSH-CAM's by our DFT code. DD-RSH-CAM's share of exact exchange falls from 100% at short range to 11% at long range, which is the inverse of the crystal's electronic permittivity, and is half way between at 0.4 Å.", "As the Fermi level rises through the gap, the defect's charge goes from +1 to 0. (+1/0) is shallow: no deeper state of its electron was found, and a hydrogen-like model with a calculated band mass of 0.093 free-electron masses binds it by under 0.01 eV. No negative state was found to be stable in the gap (though the crossing (+1/−1) lies only 0.45 eV inside the conduction band).", "Counting from the valence-band top, the study from r²SCAN+rVV10's energies, in HSE06's gap of 0.8 eV, has (+1/0) shallow, under 0.01 eV from the conduction-band bottom by a hydrogen-like model.", "At a charge of +1, it has 2 S at 2.47 Å and 2 As at 2.59 Å, where In had 2 S at 2.51 Å and 2 As at 2.60 Å.", "With so narrow a gap in r²SCAN the bands are far from parabolic, so the band mass is rough, and so is a shallow level's depth. Only the nearest neighbours are listed, so longer bonds may be left out."]}, "run_times": {"this_property": ["Our DFT code, r²SCAN DFPT permittivity and Born charges with their ground state (6 atoms, 243 k-points, 1,125-point k-mesh for the density and further k-points of its own for the field's response): 31 s on 16 vCPUs (AMD EPYC).", "Our DFT code, RPA@r²SCAN dielectric matrix at one q-point with its ground state (6 atoms, 9 k-points, 639 empty bands, 150 eV screening cutoff): 17 s on 16 vCPUs (AMD EPYC).", "Our DFT code, DD-RSH-CAM single point, 2 runs (6 atoms, 147 k-points): 51 to 62 s each on 16 vCPUs (AMD EPYC).", "Our DFT code, DD-RSH-CAM's screened stand-in single point with band energies (6 atoms, 147 k-points, bands at 3 k-points): 1.8 min on 16 vCPUs (AMD EPYC).", "Our DFT code, r²SCAN single point, 2 runs (6 atoms): 6 s (64 k-points) and 10 s (243 k-points) on 4 vCPUs (Intel Xeon).", "Our DFT code, r²SCAN single point with band energies, 3 runs (6 atoms, 144 k-points): from 9 s (bands at 3 k-points) to 32 s (bands at 87 k-points) on 4 vCPUs, summing to 57 s.", "Our DFT code, HSE06 single point, 2 runs (6 atoms, 147 k-points): 35 to 60 s each on 16 vCPUs (AMD EPYC).", "Our DFT code, HSE06 single point with band energies (6 atoms, 147 k-points, bands at 3 k-points): 84 s on 16 vCPUs (AMD EPYC).", "Our DFT code, r²SCAN single point with band energies (6 atoms, 147 k-points, bands at 4 k-points): 7 s on 4 vCPUs (AMD EPYC).", "Our DFT code, r²SCAN DFPT permittivity and Born charges with their ground state (6 atoms, 64 k-points): 3.4 min on 4 vCPUs (AMD EPYC).", "Our DFT code, r²SCAN DFPT Γ-point phonons with their ground state (6 atoms, 64 k-points): 12 min on 4 vCPUs (AMD EPYC).", "pydefect, finite-size charge corrections, 17 runs: 2 to 3 s each on 4 vCPUs (AMD EPYC), summing to 38 s.", "Its runs, timed or not, include those on the perfect crystal, and the semilocal search for the defect's structures."]}}